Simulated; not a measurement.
{"property": "capture of carriers at a defect's level", "host": "α-Al₂O₃", "formula": "Al2O3", "space_group": "R-3c", "defect": "Mo on a site of Al", "symbol": "Mo_Al", "level": "(0/-1)", "series": ["Capture at the levels of Mo_Al in α-Al₂O₃", "Capture at the (0/-1) level of Mo_Al in α-Al₂O₃, alone and with a neighbouring defect", "Capture at the (0/-1) level of defects on a site of Al in α-Al₂O₃", "Capture at the (0/-1) level of Mo on a cation's site, in several hosts"], "method": "Every value is calculated by DFT, and not measured, in our plane-wave PAW DFT code. Each is under its method's name: the screened hybrid HSE06; DD-r²SCAN, which is r²SCAN with a share of 1/ε∞ = 0.322 of unscreened exact exchange; the middle-range hybrid HISS; or plain r²SCAN, whose gap is too narrow. The cell has 190 sites, on r²SCAN's lattice, with one mean-value k-point and smooth cutoffs centred on 510 eV (HSE06 and HISS) and 540 eV (DD-r²SCAN and r²SCAN). Each charge's start came from a search of many sites, shapes and spins in r²SCAN and HSE06. HSE06 relaxed those starts. To find two states that a downhill path joins, one charge's structure is then given the other charge and relaxed. Each method relaxed both states at those spins, and followed each along the line through the minima, with closed shells kept unpolarised. Lower electronic states were searched for at both minima's structures, and not at the other points. The points take a looser SCF tolerance than the default, which moved a test's energy by under 0.2 meV. Where the carrier leaves its orbital on the defect, the difference of the two curves is extended as a straight line. Levels have Kumagai and Oba's correction (Phys. Rev. B 89, 195205), and count from that method's own band edges. The ions beyond the cell are added, as a second vibration that a point charge displaces, to the relaxation energies, Huang–Rhys factors, light, barriers and cross-sections. Cross-sections follow Alkauskas, Yan and Van de Walle (Phys. Rev. B 90, 075202), on each method's anharmonic curves. All take HSE06's electron–phonon coupling with the bands within 26 meV of the edge, uncorrected for the cell's charge, and a point charge's Sommerfeld factor at HSE06's harmonic mean mass. That analysis is by our own code. There is no spin–orbit coupling, dispersion term, vibrational entropy or narrowing of the gap by vibrations.", "lab_check": {"result": "This kind missed most of the marks that were set before it was compared with measurements. Only its levels passed. The figures are HSE06's, mostly for Si, Ge and GaN, and no gate oxide or silicon nitride was checked.", "levels": "Passed in HSE06 and DD-r²SCAN, and missed in the other two. 55 of 57 were found, and missed by 0.13 eV on average (10% of the gap), and by up to 0.67. DD-r²SCAN's missed by 0.13, HISS's by 0.18 and r²SCAN's by 0.28. Differences within a host missed by 0.14 eV, which is 90% of their mean size, though those over 0.2 eV had the right sign in 93% of pairs. The only three in oxides (Ga₂O₃ and ZnO) were all about 0.4 eV too shallow (34 to 71% of their depth). HSE06's gaps of GaN and AlN are 8% too narrow, and the other hybrids' 5 to 16% too wide. Oxides' gaps may be further off.", "relaxation_energies": "Missed. 20 were too large by 0.17 eV on average (53% of the measured mean), as an offset and not a factor, and the other hybrids' were larger still. In GaN about 0.07 eV of that comes from how the measured ones are defined. Changes within a host were good to 28%, and those over 0.1 eV had the right sign in 96% of pairs. Ten phonon energies were 37% too low, largely as they leave out the ions beyond the cell.", "light": "Missed. All 16 energies were too low, by 0.45 eV on average (17%; DD-r²SCAN's missed by 12% and HISS's by 11%) and by up to 1.3 in ZnO, though changes over 0.2 eV within a host all had the right sign. Ten widths in GaN were within 11% on average, but their order was unreliable.", "cross_sections": "Missed badly. 30 of 44 got a value. The 16 that release under three times their relaxation energy were off by a median factor of 10, and by up to 10⁵. The other 14 were off by a median factor of about 6,000, and by up to 10¹⁰ or more, nearly all too low, as were all 7 at attractive centres.", "barriers": "Missed. The cross-sections' own had a value for only 11, which missed by 0.02 eV on average, or as much as their size. Of the 16 classical barriers on the curves, 8 were under 0.1 eV, and the rest were 0.12 to 2.3 eV. So a high barrier or a small cross-section here doesn't show that the real capture is slow."}, "known_error": "A random sample, of 69 levels of 25 defects, was repeated in HSE06 in a cell about twice as large, at one k-point. In gaps over 2 eV the levels moved by 0.3% of the gap on average, the relaxation energies by 1.5% of their mean and the barriers by 5% of theirs. In narrower gaps those were 1.3%, 7% and 27%, the last mostly in a few cases. Cross-sections typically moved under twofold, but at worst by over 10⁵ (in Ge). By the later, fuller set of those repeats, about one in nine distances between the minima, and one in seven Huang–Rhys factors, moved by 10% or more. Searching 26 crossings in all coordinates changed their barriers by about 20% of their mean, and lowered 5 by over 0.1 eV. In a small cell, VASP's HSE06 repeated 172 sums of the two relaxation energies to 0.3% of their mean in the wider gaps, and to 0.5% in the narrower. In one more it ended in another electronic state, and was 55% higher. A barrier that rests on an extended curve is rough. Searching 47 defects again, with three times the random moves, found a state that was over 0.1 eV lower at 5 of their 154 stable charges (3%), all in oxides.", "definitions": "Q is the mass-weighted distance along the straight line from the higher charge's minimum (x = 0) to the lower's (x = 1). A charge's relaxation energy is its energy at the other's structure above its own minimum. Its phonon energy is from the cell's curvature along Q about that minimum, and its Huang–Rhys factor counts the phonons in its relaxation. A barrier on the curves is the least classical energy at which the two states meet, with the carrier at its band's edge. Tunnelling or a crossing off the line can make a real activation energy far lower, and a repulsive centre's field adds to it. Marcus's is (released − λ)²/4λ, for the mean relaxation energy λ, where the two are within twofold. A capture is inverted if it releases more than the final charge's relaxation energy. Light's energies are vertical ones, between the level and that band's edge. They're given where they lie in the gap and both charges keep the carrier on the defect, and don't show that it glows. A width is at half height, for a Gaussian. It takes one vibration along the line for all those in the cell, and so is narrower than they would give wherever soft and stiff ones both take part. A cross-section is for direct capture by many phonons alone, into one final structure, and is the coefficient over √(3kT/m), with the density-of-states mass. It leaves out capture through excited or hydrogen-like states, other vibrations, Auger capture and light, so a real one can be far larger. The carrier is taken to be in its band, though many oxides trap holes by themselves. A host's atom between the sites, with an empty site beside it, has sometimes just swung aside by about 1 Å, with its bonds whole. A small v is a vacancy.", "notes_with_values_in_HSE06_unless_they_name_another_method": ["Some of these results are doubtful; see the notes after them."], "band_gap_eV": {"HSE06": 8.11, "DD-r²SCAN": 10.15, "HISS": 9.45, "r²SCAN": 7.15}, "level_above_valence_band_eV": {"HSE06": 6.67, "DD-r²SCAN": 7.86, "HISS": 7.35, "r²SCAN": 5.98}, "distance_between_the_minima_u½Å": {"HSE06": 1.28, "DD-r²SCAN": 1.26, "HISS": 1.21, "r²SCAN": 1.38}, "longest_move_of_an_atom_Å": {"HSE06": 0.1, "DD-r²SCAN": 0.1, "HISS": 0.09, "r²SCAN": 0.1}, "part_of_each_relaxation_energy_from_ions_beyond_the_cell_eV": 0.39, "states": [{"charge": 0, "net_spin_μB": 3, "structure_in_HSE06": "One Mo lies on a 6-fold site of Al, with 6 O at 2.03 to 2.08 Å.", "relaxation_energy_eV": {"HSE06": 1.24, "DD-r²SCAN": 1.28, "HISS": 1.27, "r²SCAN": 1.25}, "phonon_energy_meV": {"HSE06": 66, "DD-r²SCAN": 69, "HISS": 71, "r²SCAN": 62}, "Huang_Rhys_factor": {"HSE06": 16.0, "DD-r²SCAN": 17.0, "HISS": 16.0, "r²SCAN": 17.0}}, {"charge": -1, "net_spin_μB": 2, "structure_in_HSE06": "One Mo lies on a 6-fold site of Al, with 6 O at 2.10 to 2.12 Å and 1 Al at 2.53 Å.", "relaxation_energy_eV": {"HSE06": 1.09, "DD-r²SCAN": 1.14, "HISS": 1.19, "r²SCAN": 1.09}, "phonon_energy_meV": {"HSE06": 63, "DD-r²SCAN": 66, "HISS": 68, "r²SCAN": 58}, "Huang_Rhys_factor": {"HSE06": 15.0, "DD-r²SCAN": 15.0, "HISS": 15.0, "r²SCAN": 16.0}}], "electron_capture": {"reaction": "Mo_Al(0) + e⁻ → Mo_Al(-1)", "centre": "neutral", "energy_released_eV": {"HSE06": 1.45, "DD-r²SCAN": 2.29, "HISS": 2.1, "r²SCAN": 1.17}, "barrier_rests_on_an_extended_curve_in": "HSE06, DD-r²SCAN, HISS and r²SCAN", "barrier_on_the_curves_eV": {"HSE06": 0.02, "r²SCAN": 0.0}, "Marcus's_barrier_eV": {"HSE06": 0.02, "DD-r²SCAN": 0.24, "HISS": 0.15, "r²SCAN": 0.0}, "emitted_light_eV": {"HSE06": 0.36, "DD-r²SCAN": 1.14, "HISS": 0.91, "r²SCAN": 0.08}, "its_width_at_0_K_eV": {"HISS": 0.72}, "absorbed_light_that_frees_the_carrier_eV": {"HSE06": 2.68, "DD-r²SCAN": 3.57, "HISS": 3.36, "r²SCAN": 2.42}, "direct_multiphonon_cross_section_at_300_K_cm²": {"HSE06": 6.9e-17, "DD-r²SCAN": 1.1e-18, "HISS": 4e-18, "r²SCAN": 1.1e-16}, "its_range_among_the_hybrids_in_decades": 1.8, "in_HSE06": {"coupling_eV_per_u½Å": 0.0074, "coupling_taken_at": "Mo_Al(-1)", "Sommerfeld_factor_at_300_K": 1.0, "coefficient_at_300_K_cm³_per_s": 1.3e-09, "cross_section_cm²": {"150 K": 9.5e-17, "450 K": 5.7e-17}, "its_activation_energy_near_300_K_eV": -0.01}}, "hole_capture": {"reaction": "Mo_Al(-1) + h⁺ → Mo_Al(0)", "centre": "attractive", "energy_released_eV": {"HSE06": 6.67, "DD-r²SCAN": 7.86, "HISS": 7.35, "r²SCAN": 5.98}, "barrier_on_the_curves_eV": {"HSE06": "over 2.5", "DD-r²SCAN": "over 2.5", "HISS": "over 2.5", "r²SCAN": "over 2.5"}, "Marcus's_barrier_eV": {"HSE06": "over 2.5", "DD-r²SCAN": "over 2.5", "HISS": "over 2.5", "r²SCAN": "over 2.5"}, "emitted_light_eV": {"HSE06": 5.43, "DD-r²SCAN": 6.58, "HISS": 6.08, "r²SCAN": 4.73}, "its_width_at_0_K_eV": {"HSE06": 0.74, "DD-r²SCAN": 0.77, "HISS": 0.77, "r²SCAN": 0.73}, "absorbed_light_that_frees_the_carrier_eV": {"HSE06": 7.75, "DD-r²SCAN": 9.01, "HISS": 8.54, "r²SCAN": 7.07}, "doubts_on_the_cross_section": "In HSE06 the capture releases over three times its relaxation energy, where one vibration gives far too little, and other routes usually take over. An attractive centre often captures much faster through its hydrogen-like states.", "direct_multiphonon_cross_section_at_300_K_cm²": {"HSE06": "under 1e-24", "DD-r²SCAN": "under 1e-24", "HISS": "under 1e-24", "r²SCAN": "under 1e-24"}, "in_HSE06": {"coupling_eV_per_u½Å": 0.083, "coupling_taken_at": "Mo_Al(-1)", "Sommerfeld_factor_at_300_K": 15.0}}, "agreement_between_methods": {"the_level_lies": {"in the gap's upper half": "HSE06, DD-r²SCAN, HISS and r²SCAN"}, "the_lower_barrier_on_the_curves_is": {"the electron's": "HSE06, DD-r²SCAN, HISS and r²SCAN"}, "the_electron's_capture_is": {"inverted": "HSE06, DD-r²SCAN, HISS and r²SCAN"}, "the_hole's_capture_is": {"inverted": "HSE06, DD-r²SCAN, HISS and r²SCAN"}, "range_of_λ_among_the_hybrids_as_percent_of_its_mean": 6}, "atoms_in_HSE06": {"orbital_that_takes_the_carrier": "By Löwdin's projections at x = 0.5 and one k-point, which can make like atoms differ, it has 85% on Mo1 (mostly d), and 0% on the half of the atoms that is furthest from the defect.", "bonds_and_near_distances_that_change_most_Å_from_0_to_-1": ["O1–Mo1 2.032 → 2.101", "O3–Mo1 2.032 → 2.101", "O2–Mo1 2.032 → 2.100", "Al3–O5 1.876 → 1.832", "Al1–O4 1.876 → 1.832", "O6–Al2 1.876 → 1.832"], "columns": "atom | place at x = 0, in Å from the defect's middle | move to x = 1, in Å | moments at x = 0 and 1, in μB | Bader charges likewise", "nearest_atoms": ["Mo1 | 0.00 0.00 0.00 | 0.00 0.00 -0.08 | 2.34 1.57 | 1.92 1.35", "O1 | -0.80 1.63 0.90 | -0.01 0.04 0.00 | 0.08 0.05 | -1.61 -1.66", "O2 | 1.82 -0.12 0.90 | 0.04 -0.01 0.00 | 0.08 0.05 | -1.61 -1.66", "O3 | -1.01 -1.51 0.90 | -0.03 -0.02 0.00 | 0.08 0.05 | -1.62 -1.66", "O4 | 0.74 1.35 -1.40 | 0.03 0.08 -0.04 | 0.06 0.04 | -1.62 -1.65", "O5 | 0.80 -1.31 -1.40 | 0.05 -0.07 -0.04 | 0.06 0.04 | -1.62 -1.65", "O6 | -1.54 -0.04 -1.40 | -0.09 -0.01 -0.04 | 0.06 0.04 | -1.62 -1.65", "Al1 | -0.01 2.80 -0.47 | 0.00 -0.03 0.01 | 0.02 0.02 | 2.59 2.59", "Al2 | -2.42 -1.41 -0.47 | 0.02 0.02 0.01 | 0.02 0.02 | 2.59 2.59", "Al3 | 2.43 -1.40 -0.47 | -0.03 0.01 0.01 | 0.02 0.02 | 2.59 2.59"]}, "curves_in_HSE06": {"columns": "x | Q in u½Å | the cell's energy in eV above its own minimum, of Mo_Al(0) | of Mo_Al(-1). Brackets mark a point that the curve leaves out, as one charge's electrons are changing their state there or before it, and a dash one that wasn't obtained.", "points": ["-1.73 | -2.23 | 2.603 | –", "-1.28 | -1.64 | 1.402 | (3.311)", "-0.84 | -1.08 | 0.602 | (2.348)", "-0.41 | -0.52 | 0.141 | (1.357)", "0.00 | 0.00 | 0.000 | (0.692)", "0.25 | 0.32 | 0.053 | 0.425", "0.50 | 0.64 | 0.211 | 0.190", "0.75 | 0.96 | 0.474 | 0.048", "1.00 | 1.28 | 0.841 | 0.000", "1.43 | 1.83 | 1.710 | 0.143", "1.87 | 2.40 | 2.940 | 0.606", "2.32 | 2.98 | 4.508 | 1.407", "2.78 | 3.57 | 6.482 | 2.609"]}, "host_crystal": {"primitive_cell_Å": ["-4.7596 0.0000 0.0000", "2.3798 -4.1219 0.0000", "-2.3798 1.3740 4.3321"], "supercell_matrix": [[-2, -3, -1], [0, 2, -1], [3, 0, -1]], "nearest_image_Å": 12.7, "means_over_directions_in_r²SCAN": {"optical_permittivity": 3.1, "static_permittivity": 10.1, "mean_longitudinal_optical_phonon_meV": 108}, "masses_of_one_band_and_valley_in_HSE06": {"electron": {"density_of_states": 0.38, "harmonic_mean": 0.38}, "hole": {"density_of_states": 2.1, "harmonic_mean": 0.9}}}, "notes_on_the_results": {"notes_with_values_in_HSE06_unless_they_name_another_method": ["At the other charge's structure Mo_Al(-1) has a lower electronic state than the one whose values are given: by 0.06 eV in HISS (net spin 2 μB).", "In HSE06, DD-r²SCAN and r²SCAN the carrier changes its orbital on the defect between the minima. The curves keep to one orbital, so barriers beyond that change are less sure."]}, "run_times": ["HSE06 relaxation and search for lower electronic states in our DFT code, 3 runs (190 atoms): 21 to 34 s each on one H100.", "HSE06 in our DFT code: both charges' relaxations, the points of both curves, and the searches for lower electronic states (190 atoms): 236 s on one H100.", "HSE06 relaxation of the perfect supercell, and band edges in the primitive cell, in our DFT code (190 atoms): 22 s on one H200.", "HSE06 electron–phonon couplings with the band edges in our DFT code (190 atoms): 86 s on one H100.", "DD-r²SCAN in our DFT code: both charges' relaxations, the points of both curves, and the searches for lower electronic states (190 atoms): 349 s on one H100.", "DD-r²SCAN relaxation of the perfect supercell, and band edges in the primitive cell, in our DFT code (190 atoms): 14 s on one H200.", "HISS in our DFT code: both charges' relaxations, the points of both curves, and the searches for lower electronic states (190 atoms): 294 s on one H100.", "HISS relaxation of the perfect supercell, and band edges in the primitive cell, in our DFT code (190 atoms): 28 s on one H200.", "r²SCAN in our DFT code: both charges' relaxations, the points of both curves, and the searches for lower electronic states (190 atoms): 986 s on 32 vCPUs (AMD EPYC 9755).", "r²SCAN relaxation of the perfect supercell, and band edges in the primitive cell, in our DFT code (190 atoms): 12 s on 32 vCPUs (AMD EPYC)."]}